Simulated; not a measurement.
{"formula": "NaI", "space_group": "Fm-3m", "property": "sound speeds, the Debye temperature, and rough estimates of the thermal conductivity", "method": {"name": "Christoffel's equation for sound, starting from the crystal as relaxed in vdW-DF2", "program": "VASP 6.6.1", "run_in": "vdW-DF2", "by_quantity": ["Debye temperature, longitudinal speed of sound, transverse speed of sound: vdW-DF2, from the elastic constants"], "in_general": "The elastic constants, from strained cells in the ground state's own method, give the speeds and the Debye temperature. Cahill's model gives the conductivity of a glass, and Slack's formula a rough one for the crystal, with no scattering calculated and the anharmonicity guessed from Poisson's ratio. In our test on 51 measured crystals, with r²SCAN's elastic constants, Slack's was typically off by a factor of 2.6, either way. The ground state's own program gives the stresses. Our own scripts fit the elastic constants to them, and apply the published formulas."}, "structure": {"cell": {"a": 6.571}, "sites": [["Na", "4a", 0, 0, 0], ["I", "4b", 0.5, 0.5, 0.5]], "relaxed_in": "vdW-DF2", "starting_structure": "a measured one from the Crystallography Open Database"}, "values": {"longitudinal_sound_speed_of_a_polycrystal_in_km/s": 2.86, "shear_sound_speed_of_a_polycrystal_in_km/s": 1.62, "Debye_mean_of_the_sound_speeds_in_km/s": 1.79, "highest_sound_speed_in_any_direction_in_km/s": 3.01, "lowest_sound_speed_in_any_direction_in_km/s": 1.5, "acoustic_impedance_of_a_polycrystal_in_MRayl": 10.0, "Debye_temperature_from_the_elastic_constants_in_K": 162, "least_lattice_thermal_conductivity_at_300_K_by_Cahill's_model_in_W/(m_K)": 0.31, "lattice_thermal_conductivity_at_300_K_by_Slack's_formula_in_W/(m_K)": 2.8}, "notes_on_the_results": {"notes": ["Sound, from the elastic constants by VASP's vdW-DF2: in a polycrystal 2.86 km/s lengthwise and 1.62 in shear, from a bulk modulus of 16.4 GPa, a shear modulus of 9.2 GPa and a density of 3.51 g/cm³. Its acoustic impedance is 10.0 MRayl.", "The three waves' speeds in km/s are 3.01, 1.50 and 1.50 along a. Over all directions they range from 1.50 to 3.01.", "Debye temperature: 162 K, from a mean speed of 1.79 km/s, which is over the single crystal's directions and weights the slowest waves most.", "Cahill's model gives 0.31 W/(m K) at 300 K for the conductivity that its lattice would have as a glass, which is roughly the least that it could have.", "Slack's formula gives 2.8 W/(m K) at 300 K, for 2 atoms in the primitive cell and a Grüneisen parameter of 1.57, which is only guessed from Poisson's ratio, 0.26. No scattering of phonons was calculated."]}, "run_times": {"this_calculation": ["The learned potential PET-OMat, finite-difference Hessian to precondition DFT's relaxation, 2 runs (2 atoms): 1 s each on 4 vCPUs (AMD EPYC).", "VASP, vdW-DF2 relaxation in a fixed cell for the elastic constants, 2 runs (2 atoms, 7×7×7 k-mesh, 1 step): 16 s each on 16 vCPUs.", "Together these used 8.7 vCPU-minutes."]}}